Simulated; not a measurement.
{"formula": "LaZnSn", "space_group": "P6_3/mmc", "property": "thermal expansion", "method": {"name": "the quasi-harmonic approximation to first order (Grüneisen's relation), by finite displacements in r²SCAN", "program": "The DFT code for the forces and stresses, with our own scripts for the phonons and their sums", "known_error": "In our test of r²SCAN on 24 metals, mostly elements, the mean coefficient near 300 K was typically 10% from the measured one, and nine in ten were within 27%, while along an axis r²SCAN and PBEsol differed by up to 7 × 10⁻⁶/K in seven metals, and by 17 in a layered one."}, "notes": ["The phonons are frozen waves at 2 special wavevectors, in supercells of up to 48 atoms, with the crystal pulled and pushed by up to 0.8%.", "The modes and the stiffness are kept as at 0 K, so above 300 K a real crystal's coefficient usually rises further than these do.", "The full quasi-harmonic approximation, which lets the crystal soften as it swells, is no surer than the first order. Here the full approximation takes each frequency as a straight line in the strain. In our test on seven cubic crystals, a fifth to a third of its rise over the first-order value came from that simplification.", "The listed modes are at the volume of 0 K, and their Grüneisen parameters are for pressure from all sides. A single mode's is less sure than a group's, above all at a low frequency.", "In a metal the axes are much less sure than their mean.", "Left out are defects, melting and other changes of phase, and any anharmonicity beyond the modes' shift with strain.", "A mean coefficient is over the directions, and at one temperature unless a range is named. The bulk moduli are Reuss's bound. Those at 0 and 300 K are the static lattice's at those temperatures' volumes, so they have only the softening that comes from swelling. The modes are grouped by frequency, and their Grüneisen parameters are weighted by heat capacity. Those, the thermal pressures and any compliances are at the volume of 0 K with zero-point motion, and the mean coefficient is the thermal pressure over three times the modulus there.", "Wavevectors q are in the reciprocal axes of the conventional cell.", "The values leave out spin–orbit coupling."], "caution": "Some of these results are doubtful; see the notes after them.", "structure": {"cell": {"a": 4.581, "c": 17.359}, "sites": [["La", "2a", 0, 0, 0], ["La", "2b", 0, 0, 0.25], ["Zn", "4f", "1/3", "2/3", 0.1557], ["Sn", "4f", "1/3", "2/3", 0.617]], "relaxed_in": "r²SCAN", "starting_structure": "a calculated one from the Materials Project"}, "values": {"mean_linear_expansion_at_300_K_1e-6_per_K": 12.2, "expansion_by_axis_at_300_K_1e-6_per_K": {"a": 8.9, "b": 8.9, "c": 18.9}, "thermal_pressure_by_axis_at_300_K_MPa_per_K": {"a": 2.3, "b": 2.3, "c": 2.2}, "compliances_at_0_K_per_TPa": {"S11 + S12": 8.33, "S13": -4.43, "S33": 17.4}, "mean_linear_expansion_by_temperature_1e-6_per_K": {"100 K": 9.9, "200 K": 11.8, "300 K": 12.2, "400 K": 12.4, "500 K": 12.5, "700 K": 12.6, "1000 K": null, "1300 K": null}, "mean_linear_expansion_from_300_to_1000_K_1e-6_per_K": null, "fully_quasi_harmonic_expansion_at_300_K_1e-6_per_K": 13.0, "mean_gruneisen_parameter_at_300_K": 1.47, "mean_frequency_by_third_of_the_modes_cm-1": {"lowest": 69, "middle": 111, "highest": 165}, "gruneisen_parameter_by_third_of_the_modes": {"lowest": 1.4, "middle": 1.6, "highest": 1.5}, "part_of_mean_expansion_by_third_of_the_modes_1e-6_per_K": {"lowest": 3.8, "middle": 4.3, "highest": 4.0}, "thermal_pressure_at_300_K_MPa_per_K": 2.3, "zero_point_swelling_percent_of_volume": 0.32, "volume_at_300_K_Å3_per_atom": 26.6, "density_at_300_K_g_per_cm3": 6.72, "static_bulk_modulus_GPa": 62, "bulk_modulus_at_0_K_GPa": 61, "bulk_modulus_at_300_K_GPa": 60, "heat_capacity_at_constant_pressure_at_300_K_J_per_K_mol_atoms": 24.7, "specific_heat_at_300_K_J_per_g_K": 0.23, "electrons_part_of_heat_capacity_J_per_K_mol_atoms": 0.1, "calculated_wavevectors": [{"at": "q = (0, 0, 1/4)", "percent_of_zone": 25.0, "modes_as_cm-1_and_gruneisen_parameter": [[13, 1.9], [13, 1.9], [16, 1.5], [38, 1.9], [38, 1.9], [47, 1.5], [63, 1.8], [63, 1.8], [72, 1.5], [81, 2.0], [81, 2.0], [83, 1.4], [94, 2.0], [94, 2.0], [102, 2.1], [102, 2.1], [103, 0.9], [103, 0.9], [103, 0.8], [108, 0.9], [122, 1.8], [127, 1.6], [130, 1.6], [130, 1.6], [132, 1.7], [132, 1.7], [133, 1.6], [134, 1.6], [182, 1.46], [182, 1.46], [182, 1.46], [182, 1.46], [183, 1.45], [183, 1.45], [184, 1.45], [184, 1.45]]}, {"at": "q = (1/2, 0, 1/4)", "percent_of_zone": 75.0, "modes_as_cm-1_and_gruneisen_parameter": [[53, 0.4], [56, 0.8], [68, 1.4], [70, 1.4], [73, 1.0], [76, 0.8], [78, 0.8], [79, 1.1], [82, 1.7], [85, 1.9], [86, 1.8], [89, 1.8], [96, 1.2], [97, 1.1], [97, 1.6], [103, 1.8], [103, 1.7], [104, 1.6], [112, 1.4], [115, 1.6], [123, 1.9], [124, 1.8], [133, 1.4], [133, 1.3], [138, 1.3], [139, 1.4], [140, 1.6], [141, 1.7], [168, 1.4], [169, 1.4], [176, 1.46], [177, 1.6], [177, 1.47], [178, 1.62], [184, 1.6], [185, 1.62]]}]}, "ground_state": {"method": "r²SCAN", "program": "dft", "energy_above_hull_meV_per_atom": 0, "magnetic_order": "none"}, "notes_on_the_results": {"notes": ["As a check, a set that samples the zone more coarsely (one special wavevector, in a supercell of 24 atoms) gives a mean coefficient of 11.9 × 10⁻⁶/K and a mean Grüneisen parameter of 1.43, both at 300 K. Along an axis the two sets' coefficients differ by up to 2.8 × 10⁻⁶/K. Both sets were chosen by the learned potentials PET-MAD and PET-OMat, which give 15.0 and 11.9 × 10⁻⁶/K for the mean coefficient at 300 K, on structures that the potentials relaxed and DFT didn't.", "By 1000 K its length along an axis has changed by over 1.7%, beyond which this first-order theory isn't trusted. At face value, and if the crystal stays solid, its mean coefficients in 10⁻⁶/K are 12.6 at 1000 K, 12.7 at 1300 K and an average of 12.5 from 300 to 1000 K, none of which is counted as a result.", "In the coarser set of wavevectors, the Grüneisen parameters of the groups of modes differ by up to 0.12, and their mean frequencies by up to 9%.", "No mode at these wavevectors has a negative Grüneisen parameter.", "In DFT the crystal has no imaginary mode at the wavevectors that were calculated for these numbers, near the volume that zero-point motion gives it. The electrons are smeared by 0.25 eV, which can hide an instability that comes from states near the Fermi level. The crystal is stable throughout the zone in the learned potentials PET-MAD and PET-OMat, on structures that the potentials relaxed and DFT didn't.", "A separate calculation of its harmonic spectrum, by frozen waves, found no imaginary mode at its own wavevectors."]}, "run_times": {"this_property": ["The learned potential PET-MAD, relaxation, and quasi-harmonic phonons in supercells (12-atom unit cell): 1.8 min on 4 vCPUs (AMD EPYC).", "The learned potential PET-OMat, relaxation, and quasi-harmonic phonons in supercells (12-atom unit cell): 1.7 min on 4 vCPUs (AMD EPYC).", "r²SCAN single point, 14 runs (12 atoms, 300 k-points): 27 to 30 s each on 4 vCPUs (AMD EPYC), summing to 6.8 min.", "r²SCAN single point, 68 runs: from 30 s (24 atoms, 48 k-points) to 2.6 min (48 atoms, 49 k-points) on 16 vCPUs (AMD EPYC), summing to 84 min.", "Together these used 23 vCPU-hours."]}}